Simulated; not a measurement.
{"formula": "YCoGe2", "space_group": "Cmcm", "property": "electron–phonon coupling and superconductivity", "method": {"name": "Harmonic phonons and their coupling to the electrons by linear response in r²SCAN, without spin–orbit coupling, and then the isotropic Eliashberg equations, with an assumed μ* of 0.13, the conventional value (arXiv:cond-mat/9604124), which we take at the phonons' root mean square energy", "program": "dft", "known_error": "In our tests on 39 superconductors it gave 0.3 to 5.5 times the measured transition temperature, and typically 1.3 times, on 20 its λ was typically 1.5 times the value inferred from experiment, and a few metals that hardly superconduct, or don't, got transitions of up to 12 K."}, "notes": ["The mesh of phonons stands for a supercell 12 Å wide. The electrons' smearing of 0.4 eV, with which the phonons were calculated, can hide a weak charge-density wave. For the sums over the Fermi surface, the phonons and their coupling were interpolated onto a much denser mesh.", "A transition temperature of zero means that none was found down to 0.1 K.", "Our own script gets the gap at 0 K, which is Δ and not 2Δ, from the isotropic transition by Mitrović's fit, the coherence length from that gap, and the penetration depth from λ and the plasma energy, as means over directions for a crystal without defects.", "The remaining notes are on the crystal's structure and ground state.", "r²SCAN puts the magnetic metals Cr, Fe and Co too low in energy beside many of their compounds, so one that has been made can seem unstable, most of all where that element is among its competing phases."], "caution": "Some of these results are doubtful; see the notes after them.", "values": {"electron_phonon_coupling_lambda": 0.41, "lambda_by_the_element_that_moves": {"Y": 0.11, "Co": 0.08, "Ge": 0.21}, "three_lowest_branches_share_of_lambda_percent": 26, "most_strongly_coupled_share_of_the_zone_that_gives_half_of_lambda_percent": 45, "superconducting_temperature_K": 0.3, "superconducting_temperature_at_other_mu_star_K": {"0.10": 0.69, "0.16": 0}, "superconducting_temperature_anisotropic_K": 0.35, "superconducting_temperature_by_mcmillans_formula_K": 0.35, "superconducting_temperature_by_allen_and_dynes_formula_K": 0.35, "superconducting_gap_meV": 0.045, "london_penetration_depth_nm": 50, "coherence_length_nm": 1900, "sommerfeld_coefficient_with_phonon_enhancement_mJ_per_K2_per_mol_of_formula_units": 5.6, "states_of_both_spins_at_fermi_level_per_eV_per_atom": 0.42, "plasma_energy_eV": 4.6, "root_mean_square_fermi_speed_1e6_m_per_s": 0.59, "coupling_weighted_logarithmic_mean_phonon_energy_meV": 15, "coupling_weighted_root_mean_square_phonon_energy_meV": 18, "lambda_times_mean_square_phonon_energy_meV2": 130, "phonon_energy_below_which_half_of_lambda_lies_meV": 15, "highest_phonon_energy_meV": 40}, "structure": {"cell": {"a": 4.137, "b": 16.461, "c": 4.114}, "sites": [["Y", "4c", 0, 0.1101, 0.25], ["Co", "4c", 0, 0.3188, 0.25], ["Ge", "4c", 0, 0.4547, 0.25], ["Ge", "4c", 0, 0.7496, 0.25]], "relaxed_in": "r²SCAN", "starting_structure": "a calculated one from the Materials Project"}, "ground_state": {"method": "r²SCAN", "program": "dft", "energy_above_hull_meV_per_atom": 7, "magnetic_order": "none"}, "notes_on_the_results": {"notes": ["The anisotropic transition temperature is from equations that let the gap vary over the Fermi surface, and follow the density of states away from the Fermi level. At a quarter of that temperature, the middle 90% of the states at the Fermi level have gaps of 0.040 to 0.068 meV, a spread of 56% of their mean. With a transition under 1 K, that spread is unsure, and isn't among the values.", "With an eighth of the points on the mesh for the Fermi surface, λ comes out 3% higher, and the transition within 0.1 K. The full mesh's density of states is within 3% of the converged one. The phonons' own mesh wasn't refined. The phonons were calculated directly at none of the wavevectors that would double the primitive cell, so an instability there could be missed."]}, "run_times": {"this_property": ["r²SCAN single point, 2 runs (8 atoms): 13 s (64 k-points) and 20 s (576 k-points) on 4 vCPUs (AMD EPYC).", "r²SCAN relaxation (8 atoms, 270 k-points, 3 steps): 9 s on 16 vCPUs (AMD EPYC).", "r²SCAN DFPT electron–phonon coupling with its ground state, Boltzmann resistivity and Eliashberg equations (8 atoms, 405 k-points, 15-point q-mesh, 7,680-point fine k- and q-mesh): 74 min on 60 vCPUs (AMD EPYC).", "Together these used 74 vCPU-hours."]}}